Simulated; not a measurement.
{"material": "amorphous Mg₀.₇Al₀.₃O₁.₁₅ on Ge", "family": "amorphous insulators on silicon, germanium and other cubic channels", "design": {"channel": "Ge", "host": "Mg", "guest": "Al", "share": 0.3, "nitrogen": 0}, "what": "one cell of amorphous Mg₀.₇Al₀.₃O₁.₁₅", "formula": "Al18Mg42O69", "method": "Quenched from the melt with the learned potential PET-MAD, which also gave the vibrations, and relaxed with its cell in r²SCAN (our DFT code). The gap with vibrations is from one snapshot, so its difference from the gap at rest is noisy. A gap is at Γ. It passes over one filled level for every 20 anions, and up to as many empty ones that are spread over fewer than ten atoms. The optical permittivity is from r²SCAN in VASP.", "check_against_measurements": {"summary": "This method failed its check, against internal photoemission from one group on 12 channels and photoemission from seven groups on silicon. Between channels, a change in the insulator's conduction edge over the channel's valence edge was 0.68 eV off (root mean square), where 0.5 was allowed and predicting no change gives 0.70. A change of insulator was 0.69 eV off for electrons, against 0.64, and 0.87 for holes, against 0.92. Without silica, both were about twice as far off as predicting no change. Against internal photoemission, the conduction edges of insulators other than silica lay 0.5 eV too low on silicon, on average, and 0.5 eV too high on germanium. Barriers for holes were 0.7 eV too high on average, and Al₂O₃'s and HfO₂'s on silicon 0.9 to 2.3 eV too high. Nine of the alloy channels weren't compared, SiGe among them. The channel's gap, which the barrier for electrons subtracts, is unchecked, as are the density, the permittivity and the bonds.", "properties": {}}, "caveats": ["By our own rule, a cell is partly crystallised if its cations' strongest Bragg peak is over half a perfect crystal's. Glassy ones have 0.15 to 0.4 of it, and some lie between.", "The hybrid's gaps of these glasses can miss those of real films by about 2 eV either way. Silica's is 9.9 eV against a measured 8.9 (Afanas'ev and Stesmans, 2000)."], "quench_ps": 14.1, "partly_crystallised": false, "density_g_cm3": 2.908, "optical_permittivity_zz": 2.765, "gap_ev": {"r2scan": 3.598, "hse06": 4.592, "dielectric_dependent_pbe0": 6.401, "dielectric_dependent_pbe0_with_vibrations": 6.26}, "cations": {"Al": {"anions_around": 4.111, "median_bond_angstrom": 1.77}, "Mg": {"anions_around": 4.595, "median_bond_angstrom": 2.028}}, "largest_force_left_ev_angstrom": 0.024, "structure_from_learned_potential": {"lattice_angstrom": [[11.424, 0.0, 0.0], [0.0, 11.424, 0.0], [0.0, 0.0, 11.424]], "sites_fractional": [["Mg", 0.1006, 0.6503, 0.8836], ["O", 0.1649, 0.094, 0.1914], ["O", 0.3234, 0.0816, 0.3798], ["O", 0.5674, 0.1001, 0.2736], ["Al", 0.9744, 0.491, 0.4728], ["O", 0.7406, 0.52, 0.764], ["O", 0.0108, 0.3808, 0.5704], ["Mg", 0.0464, 0.8396, 0.2423], ["O", 0.3565, 0.1549, 0.6302], ["Al", 0.0529, 0.3855, 0.9723], ["Mg", 0.104, 0.0911, 0.8327], ["Mg", 0.6941, 0.5657, 0.478], ["Mg", 0.9845, 0.8981, 0.5515], ["Mg", 0.0047, 0.1167, 0.1375], ["Al", 0.9179, 0.6803, 0.0834], ["Al", 0.5074, 0.9016, 0.8267], ["O", 0.5555, 0.4097, 0.6417], ["O", 0.1691, 0.2206, 0.5263], ["Al", 0.036, 0.1559, 0.5677], ["Mg", 0.4569, 0.5587, 0.5763], ["O", 0.874, 0.1787, 0.262], ["O", 0.71, 0.7108, 0.3648], ["O", 0.3662, 0.4575, 0.9895], ["O", 0.0103, 0.0407, 0.9738], ["Al", 0.268, 0.9985, 0.2614], ["Mg", 0.8879, 0.6949, 0.3605], ["O", 0.6974, 0.9797, 0.1116], ["Mg", 0.6331, 0.1264, 0.8587], ["O", 0.7871, 0.7514, 0.1169], ["O", 0.8695, 0.5989, 0.5084], ["O", 0.2985, 0.4706, 0.5818], ["Al", 0.6111, 0.0253, 0.4016], ["O", 0.3942, 0.8219, 0.7626], ["O", 0.8021, 0.1752, 0.9954], ["Mg", 0.483, 0.0436, 0.5962], ["Mg", 0.1234, 0.5381, 0.2753], ["O", 0.1368, 0.3096, 0.8678], ["O", 0.3227, 0.7142, 0.4942], ["O", 0.315, 0.2441, 0.0798], ["O", 0.6221, 0.6841, 0.9298], ["Al", 0.9988, 0.8924, 0.9167], ["Mg", 0.7647, 0.1378, 0.6001], ["O", 0.6364, 0.8525, 0.7604], ["O", 0.9014, 0.1335, 0.4957], ["O", 0.457, 0.5888, 0.7638], ["O", 0.7003, 0.2827, 0.8281], ["Mg", 0.0421, 0.3462, 0.7308], ["O", 0.4959, 0.349, 0.2344], ["Mg", 0.2708, 0.0854, 0.044], ["O", 0.2121, 0.8596, 0.3019], ["O", 0.0847, 0.9177, 0.7951], ["O", 0.218, 0.6722, 0.7613], ["Mg", 0.5308, 0.0306, 0.106], ["O", 0.6953, 0.4003, 0.3907], ["Mg", 0.6821, 0.8244, 0.9989], ["O", 0.84, 0.8891, 0.8985], ["Mg", 0.3481, 0.7027, 0.3203], ["Mg", 0.4392, 0.205, 0.3264], ["O", 0.5469, 0.9171, 0.4964], ["O", 0.8407, 0.8426, 0.6326], ["Mg", 0.7715, 0.876, 0.2294], ["Mg", 0.4658, 0.3302, 0.0709], ["Mg", 0.6923, 0.8157, 0.5086], ["O", 0.4843, 0.7607, 0.226], ["O", 0.5009, 0.0512, 0.7767], ["O", 0.9933, 0.6649, 0.2212], ["Mg", 0.8992, 0.0292, 0.3514], ["Mg", 0.4844, 0.4492, 0.8564], ["O", 0.1306, 0.5205, 0.0018], ["O", 0.2219, 0.3871, 0.3114], ["Mg", 0.8641, 0.2046, 0.8347], ["Mg", 0.4401, 0.8075, 0.5736], ["O", 0.1052, 0.016, 0.5328], ["Mg", 0.1822, 0.3845, 0.481], ["O", 0.3234, 0.6968, 0.9789], ["Mg", 0.2873, 0.3184, 0.9278], ["Mg", 0.1909, 0.2719, 0.1946], ["O", 0.4916, 0.5751, 0.3847], ["Al", 0.7775, 0.9112, 0.7572], ["Mg", 0.841, 0.0106, 0.0279], ["Al", 0.6892, 0.2936, 0.9953], ["O", 0.7296, 0.3285, 0.1503], ["O", 0.9546, 0.8532, 0.3891], ["O", 0.3634, 0.9765, 0.1391], ["O", 0.9305, 0.9608, 0.1828], ["Mg", 0.3882, 0.4396, 0.3398], ["O", 0.0005, 0.175, 0.7197], ["O", 0.5714, 0.1845, 0.018], ["Al", 0.8665, 0.5233, 0.8531], ["Mg", 0.389, 0.3305, 0.6218], ["O", 0.0373, 0.3051, 0.1042], ["Al", 0.637, 0.4102, 0.2475], ["Mg", 0.2025, 0.8446, 0.4732], ["O", 0.6131, 0.1339, 0.5151], ["O", 0.0231, 0.7624, 0.9961], ["Mg", 0.9418, 0.6909, 0.6405], ["Mg", 0.7188, 0.1497, 0.1812], ["O", 0.8598, 0.5577, 0.0043], ["Mg", 0.413, 0.8117, 0.0795], ["O", 0.1083, 0.5587, 0.447], ["O", 0.519, 0.9063, 0.977], ["O", 0.9389, 0.4187, 0.3421], ["O", 0.7648, 0.0654, 0.7541], ["O", 0.2696, 0.094, 0.8746], ["O", 0.2727, 0.5971, 0.204], ["O", 0.597, 0.6779, 0.5835], ["O", 0.9292, 0.38, 0.8678], ["Al", 0.3559, 0.6828, 0.8263], ["Al", 0.5823, 0.6606, 0.286], ["Al", 0.2779, 0.5654, 0.0537], ["O", 0.4356, 0.3138, 0.4545], ["Mg", 0.2104, 0.8467, 0.7088], ["O", 0.0934, 0.77, 0.5884], ["O", 0.7634, 0.3087, 0.5954], ["Mg", 0.2038, 0.6197, 0.5831], ["O", 0.6008, 0.4203, 0.9817], ["O", 0.7437, 0.9579, 0.3791], ["O", 0.3116, 0.9404, 0.579], ["O", 0.641, 0.5528, 0.1959], ["O", 0.4068, 0.2952, 0.8077], ["Al", 0.2545, 0.0855, 0.5248], ["Al", 0.3763, 0.1467, 0.7825], ["O", 0.9706, 0.6075, 0.7821], ["Mg", 0.6797, 0.569, 0.0334], ["Al", 0.6929, 0.3833, 0.7096], ["Mg", 0.8473, 0.2958, 0.4328], ["Mg", 0.6212, 0.6624, 0.7609], ["Mg", 0.8971, 0.3379, 0.1993], ["Mg", 0.5993, 0.3101, 0.5019]]}, "structure_after_r2scan": {"lattice_angstrom": [[11.512, -0.125, -0.053], [-0.125, 11.553, -0.003], [-0.053, -0.003, 11.21]], "sites_fractional": [["Mg", 0.1034, 0.6547, 0.8853], ["O", 0.166, 0.0973, 0.1874], ["O", 0.321, 0.0854, 0.3807], ["O", 0.568, 0.0995, 0.274], ["Al", 0.9771, 0.4979, 0.4689], ["O", 0.7423, 0.5196, 0.7641], ["O", 0.9992, 0.3808, 0.5638], ["Mg", 0.041, 0.8411, 0.2415], ["O", 0.3531, 0.1544, 0.63], ["Al", 0.0561, 0.3876, 0.9693], ["Mg", 0.1027, 0.087, 0.8277], ["Mg", 0.6976, 0.5692, 0.4843], ["Mg", 0.9846, 0.8925, 0.5407], ["Mg", 0.0058, 0.1204, 0.1343], ["Al", 0.9198, 0.68, 0.0833], ["Al", 0.5096, 0.902, 0.8272], ["O", 0.5535, 0.4089, 0.651], ["O", 0.1649, 0.2239, 0.5325], ["Al", 0.031, 0.156, 0.567], ["Mg", 0.4578, 0.5541, 0.5777], ["O", 0.8783, 0.1798, 0.2552], ["O", 0.7066, 0.7099, 0.368], ["O", 0.3677, 0.4605, 0.9873], ["O", 0.0062, 0.0436, 0.9685], ["Al", 0.2637, 0.0016, 0.261], ["Mg", 0.8785, 0.6879, 0.3466], ["O", 0.6988, 0.9742, 0.1175], ["Mg", 0.6351, 0.1223, 0.86], ["O", 0.7966, 0.7522, 0.1298], ["O", 0.8733, 0.6012, 0.5053], ["O", 0.2989, 0.4684, 0.5838], ["Al", 0.6094, 0.0251, 0.4039], ["O", 0.3971, 0.8212, 0.7606], ["O", 0.7992, 0.1718, 1.0], ["Mg", 0.4699, 0.0393, 0.5911], ["Mg", 0.1249, 0.5385, 0.2709], ["O", 0.1382, 0.3164, 0.8625], ["O", 0.3278, 0.7133, 0.4971], ["O", 0.3165, 0.2465, 0.0774], ["O", 0.6272, 0.6835, 0.9335], ["Al", 0.9968, 0.8938, 0.9168], ["Mg", 0.7589, 0.137, 0.5984], ["O", 0.6352, 0.8544, 0.7572], ["O", 0.896, 0.1438, 0.495], ["O", 0.4561, 0.5924, 0.7628], ["O", 0.7032, 0.2783, 0.8306], ["Mg", 0.0384, 0.3449, 0.7266], ["O", 0.5, 0.3469, 0.2339], ["Mg", 0.2734, 0.0884, 0.0432], ["O", 0.2022, 0.8674, 0.3009], ["O", 0.0847, 0.9145, 0.7947], ["O", 0.219, 0.6742, 0.7591], ["Mg", 0.5328, 0.0267, 0.109], ["O", 0.6946, 0.4064, 0.3972], ["Mg", 0.6817, 0.8201, 0.0125], ["O", 0.8394, 0.887, 0.9003], ["Mg", 0.3606, 0.688, 0.3254], ["Mg", 0.4433, 0.2031, 0.3273], ["O", 0.5439, 0.9149, 0.4961], ["O", 0.8419, 0.842, 0.6329], ["Mg", 0.7823, 0.879, 0.2408], ["Mg", 0.4677, 0.3286, 0.067], ["Mg", 0.6945, 0.8195, 0.5075], ["O", 0.4873, 0.7568, 0.2247], ["O", 0.4986, 0.05, 0.7778], ["O", 0.9991, 0.6618, 0.22], ["Mg", 0.8992, 0.0398, 0.3518], ["Mg", 0.4833, 0.4499, 0.8501], ["O", 0.1324, 0.5224, 0.0014], ["O", 0.2221, 0.3873, 0.3093], ["Mg", 0.8652, 0.2005, 0.8389], ["Mg", 0.4515, 0.798, 0.58], ["O", 0.0948, 0.0211, 0.5254], ["Mg", 0.1804, 0.3852, 0.4792], ["O", 0.3224, 0.6976, 0.9792], ["Mg", 0.2867, 0.322, 0.9251], ["Mg", 0.1927, 0.2723, 0.1917], ["O", 0.4886, 0.5731, 0.3826], ["Al", 0.7774, 0.9106, 0.7572], ["Mg", 0.8405, 0.0087, 0.0307], ["Al", 0.6884, 0.2915, 0.9955], ["O", 0.7306, 0.3301, 0.151], ["O", 0.9359, 0.8473, 0.3804], ["O", 0.3616, 0.9777, 0.14], ["O", 0.9336, 0.967, 0.1834], ["Mg", 0.3899, 0.4338, 0.3373], ["O", 0.9976, 0.1749, 0.7209], ["O", 0.5723, 0.1808, 0.0206], ["Al", 0.8703, 0.5231, 0.8514], ["Mg", 0.3846, 0.3271, 0.6218], ["O", 0.0405, 0.3059, 0.1015], ["Al", 0.6401, 0.41, 0.2493], ["Mg", 0.2126, 0.8388, 0.4705], ["O", 0.6044, 0.1335, 0.5173], ["O", 0.0231, 0.7653, 0.9966], ["Mg", 0.9443, 0.6941, 0.6397], ["Mg", 0.721, 0.1491, 0.1788], ["O", 0.8588, 0.5597, 0.0037], ["Mg", 0.4082, 0.8135, 0.0831], ["O", 0.1146, 0.5557, 0.4474], ["O", 0.52, 0.9026, 0.9803], ["O", 0.9366, 0.4271, 0.3366], ["O", 0.7648, 0.0631, 0.7544], ["O", 0.2664, 0.0924, 0.8722], ["O", 0.2755, 0.5959, 0.2052], ["O", 0.5979, 0.6775, 0.5849], ["O", 0.9301, 0.3815, 0.8675], ["Al", 0.3567, 0.6842, 0.8252], ["Al", 0.5837, 0.6573, 0.2841], ["Al", 0.2804, 0.565, 0.0527], ["O", 0.4365, 0.3138, 0.4555], ["Mg", 0.2099, 0.8475, 0.7074], ["O", 0.0949, 0.7711, 0.5812], ["O", 0.757, 0.3063, 0.6002], ["Mg", 0.2078, 0.6179, 0.5847], ["O", 0.6003, 0.4155, 0.9768], ["O", 0.7437, 0.9655, 0.3881], ["O", 0.3034, 0.9441, 0.579], ["O", 0.6426, 0.5508, 0.1953], ["O", 0.4073, 0.2924, 0.8101], ["Al", 0.2469, 0.088, 0.5246], ["Al", 0.377, 0.145, 0.7842], ["O", 0.9747, 0.6073, 0.7806], ["Mg", 0.6806, 0.5621, 0.0293], ["Al", 0.692, 0.382, 0.7158], ["Mg", 0.8518, 0.3097, 0.4477], ["Mg", 0.6229, 0.6635, 0.7636], ["Mg", 0.8994, 0.3371, 0.1968], ["Mg", 0.598, 0.3103, 0.5065]]}, "run_times": ["r²SCAN and HSE06 on the channel's crystal in our DFT code (8 atoms): 44 s on 16 vCPUs (Intel Xeon).", "melt, quench and vibrations of the glass with PET-MAD, 6 runs (129 atoms): 3,215 to 3,412 s each on 4 vCPUs (AMD EPYC).", "r²SCAN relaxation of the glass in our DFT code, 6 runs (129 atoms): 93 to 545 s each on 16 vCPUs (AMD EPYC, Intel Xeon).", "levels of the glass in our DFT code, once with HSE06 and twice with dielectric-dependent PBE0, 6 runs (129 atoms): 276 to 616 s each on 16 vCPUs (AMD EPYC, Intel Xeon).", "melt and quench of the insulator on the channel with PET-MAD, 10 runs (261 atoms): 634 to 2,648 s each on 16 vCPUs (AMD EPYC, Intel Xeon).", "r²SCAN relaxation of the stack in our DFT code, 10 runs (261 atoms): 239 to 465 s each on 16 vCPUs (AMD EPYC, Intel Xeon)."]}